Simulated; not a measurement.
{"formula": "Li3Cr2VO6", "space_group": "C2/m", "property": "refractive index and optical absorption", "method": {"name": "r²SCAN+U by independent particles, moved to HSE06's gap, without excitons, local fields, phonons or spin–orbit coupling", "program": "dft", "known_error": "We have no test on magnets, and in our tests on 54 other crystals with direct gaps over 1.2 eV, it missed the refractive index measured below the gap by 3% on average."}, "notes": ["The onsets share the error of HSE06's gap. In our tests on 44 magnetic insulators of 3d metals, HSE06 missed the measured gap, mostly an edge of absorption, by 0.7 eV on average, and was usually too wide.", "The remaining notes are on the crystal's structure and ground state.", "In our tests on oxides, the gap in r²SCAN with a U missed measured ones by 0.5 eV on average, and was about as often too wide as too narrow.", "r²SCAN+U can choose the wrong magnetic order, or give one to a crystal that really has none."], "caution": "Some of these results are doubtful; see the notes after them.", "structure": {"cell": {"a": 12.779, "b": 2.917, "c": 5.846, "beta": 104.15}, "sites": [["Li", "2a", 0, 0, 0], ["Li", "4i", 0.3306, 0, 0.6653], ["Cr", "4i", 0.3328, 0, 0.1667], ["V", "2c", 0, 0, 0.5], ["O", "4i", 0.1646, 0, 0.5989], ["O", "4i", 0.1715, 0, 0.0687], ["O", "4i", 0.4952, 0, 0.2611]], "relaxed_in": "r²SCAN+U (U = 1 eV on Cr and 1 eV on V)", "starting_structure": "a calculated one from the Materials Project"}, "values": {"refractive_index_at_long_wavelengths": 2.05, "electronic_permittivity": 4.2, "refractive_index_at_589_nm": 2.11, "refractive_index_at_589_nm_by_polarisation": {"at 37° from a": 1.95, "at 52° from c": 2.12, "along b": 2.26}, "birefringence_at_long_wavelengths": 0.235, "birefringence_at_589_nm": 0.313, "abbe_number": 17, "onset_of_direct_absorption_at_1_per_μm_eV": 3.16, "onset_above_band_gap_eV": 0.16, "onset_of_direct_absorption_at_10_per_μm_eV": 3.16, "direct_absorption_at_589_nm_per_μm": 0, "efficiency_of_an_ideal_solar_cell_0.5_μm_thick_by_direct_absorption_percent": 2.4}, "ground_state": {"method": "r²SCAN+U", "program": "dft", "energy_above_hull_meV_per_atom": 2, "magnetic_order": "antiferromagnetic"}, "notes_on_the_results": {"notes": ["Every transition is moved up by 1.59 eV, which makes the least direct gap 3.16 eV, as in HSE06. The band gap in HSE06 is 3.00 eV, and without phonons nothing is absorbed between the two.", "The transition across r²SCAN+U's least direct gap is weak: its Kane energy 2|p|²/m is 0.20 eV, as a mean over polarisations. No transition at that point up to 3.0 eV higher has a mean Kane energy of 1 eV. But absorption is strong just above that gap, so the transition across the least direct gap doesn't describe the edge.", "Some polarisation reaches 1 per μm at 3.16 eV, but from 4.07 to 4.29 eV none does, and only at 4.74 eV do they all. The first polarisation lies along b and the last at 36° from c, 90° apart. In between, the strongest absorption falls back to 0.13 per μm, at 3.70 eV.", "Up to 10 eV, the mean ε₂, smoothed by 0.1 eV, has peaks of 0.64 at 4.9 eV, 2.0 at 5.8 eV and 6.5 at 9.1 eV.", "Sunlight (AM1.5G) offers 1.9 mA/cm² above the band gap of 3.00 eV, of which a film 500 nm thick on a mirror, with no reflection at its front, absorbs 1.0 by direct transitions. With only the radiative loss of a perfect absorber with that gap, a film's efficiency would be 2.4%. That is as uncertain as the absorption near the edge.", "The shift exceeds the gap that it corrects, so the strength of the absorption near the edge is uncertain. Where that absorption is strong, the index is uncertain too, even at long wavelengths. In a magnet one shift for all transitions is crude, and those within an ion's own shell, which colour many such crystals, are missing.", "A weaker band lies below the main absorption, and the onset at 1 per μm may be either's."]}, "run_times": {"this_property": ["HSE06 single point with band energies (24 atoms, 40 k-points, bands at 6 k-points, spin-polarised): 80 s on 16 vCPUs (Intel Xeon).", "r²SCAN+U single point with independent-particle optics (24 atoms, 225 k-points, 171 bands, k·p interpolation between the k-points, spin-polarised): 2.5 min on 16 vCPUs (Intel Xeon).", "r²SCAN+U single point with independent-particle optics (24 atoms, 225 k-points, 1 k-point for the optics, 61 empty bands, spin-polarised): 63 s on 16 vCPUs (Intel Xeon).", "Together these used 78 vCPU-minutes."]}}